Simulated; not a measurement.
{"material": "amorphous SiO₂/largely crystalline HfO₂ with an oxide layer of 50% La and 50% Mg", "family": "dipole layers between amorphous silica and largely crystalline hafnia", "design": {"dopant": "La", "codopant": "Mg", "share": 50}, "added_cations_1e14_per_cm2": {"La": 3.63, "Mg": 3.63}, "method": "Learned potentials made this structure. NEP89 quenched the two films, and PET-MAD relaxed them, and then, with every mass set to 25 u, melted the middle of the stack at 5000 K, held it at 3200 K for 4.5 ps, cooled it to 1400 K in 9 ps and then to 100 K, and relaxed it. r²SCAN at 500 eV (PAW, Γ point, dipole correction) then relaxed it for up to 12 steps, towards 0.12 eV/Å. Atoms tagged 0 stayed where the potentials put them, and those tagged 2 moved as one body. The undoped stacks' and crystalline oxides' values were calculated beforehand in the DFT code, with the same PAW files. A threshold shift is the vacuum step of a blank, which is the same stack with a layer of HfO₂, less this stack's.", "check_against_measurements": "This method missed its check: for six elements, differences between mean shifts were 0.32 V off, where 0.25 was allowed and predicting no change gives 0.44. That supports a large change's direction, and not its size. The other quantities are unchecked.", "limits": "There is no silicon channel, gate metal or fixed charge, and the layer was put at the interface by hand. The potentials have no explicit long-range electrostatics. PET-MAD's energies favour large dipoles more than r²SCAN's do, so it probably exaggerates differences between layers. The slab's free faces can set its gap. The melt's height is fixed by an assumed volume for each oxide, which the added thickness mostly repeats.", "note": "This is one small glass. Its step scatters from glass to glass by 0.6 to 1.2 V, depending on the layer, so only the mean of many is a prediction. A state's shares are as the DFT code divides it among the atoms, and another division would give other shares.", "zero_of_the_shifts": "The blank only adds HfO₂ to HfO₂, which should shift nothing, yet its vacuum step lies 0.26 ± 0.05 V from that of the stack with no layer, for an unknown cause. So the zero of these shifts is unsure by about that much, and those from the blank were mostly more negative than the measured ones.", "threshold_shift_of_all_cells_V": {"mean": -0.512, "standard_error": 0.077, "cells": 128, "mean_from_the_stack_with_no_layer": -0.247}, "r2SCAN": {"vacuum_step_hafnia_less_silica_eV": -1.725, "slab_gap_eV": 3.279, "highest_filled_state_shares": {"O": 0.95, "Si": 0.04, "Hf": 0.0, "Mg": 0.01, "La": 0.0}, "lowest_empty_state_shares": {"O": 0.4, "Si": 0.01, "Hf": 0.41, "Mg": 0.0, "La": 0.18}, "threshold_shift_V": 0.809, "largest_force_left_eV_per_angstrom": 0.039, "dopants": {"La": {"effective_coordination_number": 4.76, "oxygen_bond_angstrom": 2.382, "share_of_its_oxygens_on_Si": 0.5, "share_of_its_oxygens_on_Hf": 0.61}, "Mg": {"effective_coordination_number": 3.79, "oxygen_bond_angstrom": 2.002, "share_of_its_oxygens_on_Si": 0.75, "share_of_its_oxygens_on_Hf": 0.31}}, "Si_O_Si_bridges": 40, "oxygens_on_one_Si": 16, "O_O_bonds": 0}, "structure_from_the_learned_potentials": {"cell_angstrom": [10.5, 10.5, 29.0], "elements": "O O O O O O O O O O Si O O Si O Si O Si Si Si O O Si O Si Si O O O O O O O O O Si Si Si Si O O O O Si Si Si Si O O O O O O Si O Si Si Si O Si Si O O O Si O O O O O O O O O Hf O O Hf O O O O Hf Hf O Hf Hf O O O O O O O Hf Hf Hf O O O Hf O O O O Hf O O O O O Hf Hf O O O O Hf O O O Hf Hf O O Hf Hf O O O Hf O Hf O O Hf Hf O Hf O Hf O O O Mg La La O O O La O O O O Mg O O O La Mg Mg", "tags": "111111010110011001101100110001111110100000001100101011010100010101000000212212122222111121121111122112211112221212222211212122112222211111212211111111111111111111", "positions_angstrom": [[5.355, 8.318, 14.108], [7.016, 3.836, 13.555], [8.603, 6.871, 10.832], [0.291, 0.477, 10.848], [1.201, 3.292, 11.635], [8.282, 5.119, 18.264], [4.453, 9.65, 6.843], [6.58, 1.386, 14.431], [8.537, 1.467, 6.394], [9.565, 4.374, 11.109], [6.947, 7.995, 14.036], [7.376, 3.233, 5.081], [0.946, 4.693, 7.083], [6.287, 5.032, 14.383], [5.673, 0.562, 10.828], [6.876, 3.673, 9.004], [5.668, 2.308, 6.606], [7.751, 2.435, 14.005], [2.388, 3.263, 10.386], [7.638, 4.477, 6.122], [7.388, 4.747, 10.05], [7.042, 2.115, 9.421], [7.037, 1.801, 5.866], [3.736, 7.984, 8.902], [0.395, 4.662, 12.084], [10.052, 10.168, 9.697], [4.227, 7.091, 6.495], [0.634, 2.072, 6.674], [2.06, 8.692, 6.976], [0.329, 4.792, 13.692], [7.169, 6.39, 14.169], [4.242, 7.298, 11.283], [3.991, 0.603, 12.976], [3.148, 4.631, 10.265], [10.199, 8.184, 12.384], [10.15, 5.696, 7.107], [8.786, 8.301, 11.567], [1.544, 3.213, 7.412], [5.978, 0.838, 9.253], [6.539, 0.26, 5.489], [0.088, 8.867, 8.808], [5.784, 6.479, 8.472], [7.687, 3.846, 7.62], [4.573, 2.698, 7.732], [4.108, 0.717, 11.375], [3.375, 8.38, 10.45], [0.469, 8.68, 7.226], [9.09, 5.178, 5.981], [3.507, 9.954, 10.596], [5.279, 3.87, 8.647], [3.073, 1.512, 16.225], [10.352, 9.984, 6.451], [0.914, 6.017, 11.44], [9.111, 8.756, 16.168], [9.738, 0.863, 8.581], [1.136, 7.486, 12.098], [5.798, 6.813, 6.864], [8.837, 5.493, 10.075], [4.536, 1.378, 8.688], [9.944, 0.983, 6.981], [3.575, 8.362, 7.313], [8.745, 9.481, 10.466], [6.461, 5.6, 6.035], [3.328, 2.054, 10.904], [6.073, 9.755, 6.706], [4.765, 10.416, 18.153], [9.519, 5.755, 8.6], [6.605, 8.215, 6.554], [3.15, 3.108, 7.071], [6.627, 10.364, 8.121], [1.504, 2.949, 9.0], [10.481, 7.232, 6.709], [4.615, 1.3, 22.102], [7.982, 10.446, 18.39], [1.113, 8.022, 23.491], [1.11, 9.275, 21.908], [1.176, 0.134, 18.298], [6.362, 5.437, 22.391], [6.354, 2.619, 20.192], [1.115, 6.55, 22.103], [6.361, 4.062, 23.861], [8.109, 9.277, 21.908], [9.862, 5.439, 22.391], [4.615, 2.77, 23.493], [7.668, 8.728, 15.323], [1.08, 3.807, 19.887], [9.746, 1.073, 18.365], [9.838, 5.162, 20.27], [8.112, 6.553, 22.101], [4.337, 5.06, 18.111], [2.677, 2.661, 19.422], [1.116, 4.024, 21.911], [4.367, 7.718, 18.054], [6.29, 10.409, 20.306], [0.785, 6.257, 15.143], [1.145, 9.096, 19.738], [3.047, 1.077, 18.213], [2.864, 1.622, 23.919], [2.862, 4.063, 23.869], [2.966, 10.398, 20.135], [8.079, 3.826, 19.815], [9.858, 1.624, 23.918], [2.864, 6.874, 23.919], [6.303, 5.111, 20.109], [6.486, 7.953, 19.622], [2.795, 6.486, 18.529], [4.836, 2.486, 18.114], [6.362, 9.314, 23.866], [8.113, 1.305, 22.092], [4.613, 6.552, 22.1], [2.839, 7.872, 20.06], [9.86, 0.188, 22.392], [4.639, 3.852, 19.757], [6.361, 6.871, 23.918], [9.862, 6.873, 23.917], [4.619, 9.276, 21.906], [4.61, 4.025, 21.91], [2.862, 0.188, 22.391], [7.988, 2.467, 18.187], [9.889, 10.414, 20.196], [1.112, 1.3, 22.108], [4.614, 8.986, 19.712], [4.614, 8.021, 23.491], [1.15, 5.119, 18.44], [2.863, 9.314, 23.86], [8.113, 2.772, 23.487], [6.38, 1.239, 18.756], [9.955, 2.618, 19.767], [8.113, 4.029, 21.905], [6.367, 1.62, 23.916], [8.112, 8.022, 23.492], [9.861, 4.065, 23.862], [6.365, 0.185, 22.39], [2.939, 5.144, 20.274], [10.291, 8.0, 15.359], [9.997, 6.375, 18.451], [8.162, 9.024, 19.811], [10.023, 5.532, 16.457], [1.113, 2.773, 23.495], [2.004, 7.265, 13.467], [2.864, 5.435, 22.396], [9.858, 9.315, 23.863], [9.831, 7.869, 19.932], [0.069, 2.391, 17.042], [4.506, 5.878, 9.713], [4.866, 0.119, 14.89], [6.349, 6.463, 17.797], [4.722, 5.253, 13.99], [8.71, 7.936, 17.572], [8.676, 2.734, 15.312], [0.078, 1.486, 15.048], [9.61, 10.325, 16.347], [2.446, 5.833, 16.16], [1.142, 7.693, 18.159], [8.945, 1.907, 13.006], [9.912, 2.093, 11.32], [7.613, 8.521, 12.66], [1.826, 8.24, 10.88], [6.208, 4.704, 15.989], [3.902, 3.969, 16.107], [4.049, 6.969, 13.223], [8.995, 3.83, 16.832]]}, "structure_after_r2SCAN": {"cell_angstrom": [10.5, 10.5, 29.0], "elements": "O O O O O O O O O O Si O O Si O Si O Si Si Si O O Si O Si Si O O O O O O O O O Si Si Si Si O O O O Si Si Si Si O O O O O O Si O Si Si Si O Si Si O O O Si O O O O O O O O O Hf O O Hf O O O O Hf Hf O Hf Hf O O O O O O O Hf Hf Hf O O O Hf O O O O Hf O O O O O Hf Hf O O O O Hf O O O Hf Hf O O Hf Hf O O O Hf O Hf O O Hf Hf O Hf O Hf O O O Mg La La O O O La O O O O Mg O O O La Mg Mg", "tags": "111111010110011001101100110001111110100000001100101011010100010101000000212212122222111121121111122112211112221212222211212122112222211111212211111111111111111111", "positions_angstrom": [[5.357, 8.262, 14.017], [7.075, 3.876, 13.088], [8.549, 6.888, 10.786], [0.354, 0.471, 10.801], [1.223, 3.31, 11.55], [8.402, 5.1, 17.864], [4.453, 9.65, 6.843], [6.568, 1.49, 14.121], [8.537, 1.467, 6.394], [9.581, 4.366, 10.995], [6.941, 7.988, 13.847], [7.376, 3.233, 5.081], [0.946, 4.693, 7.083], [6.369, 5.016, 13.999], [5.668, 0.538, 10.819], [6.876, 3.673, 9.004], [5.668, 2.308, 6.606], [7.752, 2.464, 13.59], [2.431, 3.295, 10.354], [7.638, 4.477, 6.122], [7.367, 4.755, 10.048], [7.046, 2.114, 9.423], [7.037, 1.801, 5.866], [3.736, 7.984, 8.902], [0.411, 4.684, 11.938], [10.078, 10.165, 9.678], [4.227, 7.091, 6.495], [0.634, 2.072, 6.674], [2.06, 8.692, 6.976], [0.408, 4.814, 13.537], [7.241, 6.394, 13.869], [4.242, 7.408, 11.26], [3.901, 0.472, 12.884], [3.142, 4.684, 10.22], [10.174, 8.244, 12.242], [10.15, 5.696, 7.107], [8.746, 8.345, 11.451], [1.544, 3.213, 7.412], [5.978, 0.838, 9.253], [6.539, 0.26, 5.489], [0.088, 8.867, 8.808], [5.784, 6.479, 8.472], [7.687, 3.846, 7.62], [4.573, 2.698, 7.732], [4.091, 0.72, 11.316], [3.371, 8.46, 10.406], [0.469, 8.68, 7.226], [9.09, 5.178, 5.981], [3.458, 10.045, 10.429], [5.279, 3.87, 8.647], [3.213, 1.517, 15.846], [10.352, 9.984, 6.451], [0.852, 6.063, 11.277], [9.176, 8.763, 15.856], [9.738, 0.863, 8.581], [1.096, 7.525, 11.939], [5.798, 6.813, 6.864], [8.802, 5.511, 10.039], [4.536, 1.378, 8.688], [9.944, 0.983, 6.981], [3.575, 8.362, 7.313], [8.718, 9.533, 10.37], [6.461, 5.6, 6.035], [3.393, 2.128, 10.916], [6.073, 9.755, 6.706], [4.908, 10.392, 17.655], [9.519, 5.755, 8.6], [6.605, 8.215, 6.554], [3.15, 3.108, 7.071], [6.627, 10.364, 8.121], [1.504, 2.949, 9.0], [10.481, 7.232, 6.709], [4.771, 1.248, 21.635], [8.109, 10.435, 17.939], [1.269, 7.969, 23.025], [1.266, 9.223, 21.441], [1.324, 0.108, 17.854], [6.518, 5.384, 21.924], [6.512, 2.58, 19.752], [1.271, 6.498, 21.637], [6.517, 4.01, 23.394], [8.265, 9.225, 21.442], [10.018, 5.386, 21.924], [4.771, 2.717, 23.026], [7.672, 8.705, 15.131], [1.228, 3.77, 19.436], [9.888, 1.044, 17.859], [9.988, 5.112, 19.832], [8.268, 6.5, 21.634], [4.495, 5.042, 17.675], [2.824, 2.636, 18.997], [1.272, 3.972, 21.445], [4.516, 7.706, 17.588], [6.424, 10.375, 19.836], [0.9, 6.3, 14.905], [1.279, 9.054, 19.276], [3.178, 1.052, 17.82], [3.02, 1.57, 23.452], [3.018, 4.011, 23.403], [3.137, 10.378, 19.677], [8.226, 3.771, 19.361], [10.014, 1.571, 23.452], [3.021, 6.821, 23.452], [6.446, 5.078, 19.662], [6.625, 7.927, 19.181], [2.946, 6.456, 18.05], [4.97, 2.464, 17.693], [6.518, 9.261, 23.4], [8.269, 1.253, 21.626], [4.769, 6.5, 21.633], [2.984, 7.857, 19.584], [10.016, 0.135, 21.925], [4.793, 3.835, 19.312], [6.517, 6.819, 23.451], [10.019, 6.821, 23.45], [4.775, 9.224, 21.44], [4.766, 3.972, 21.443], [3.018, 0.135, 21.924], [8.12, 2.446, 17.718], [10.027, 10.381, 19.718], [1.268, 1.248, 21.641], [4.77, 8.951, 19.24], [4.77, 7.969, 23.024], [1.294, 5.096, 18.015], [3.019, 9.262, 23.393], [8.269, 2.719, 23.021], [6.524, 1.221, 18.307], [10.112, 2.593, 19.266], [8.269, 3.977, 21.439], [6.523, 1.568, 23.449], [8.268, 7.97, 23.026], [10.017, 4.013, 23.396], [6.521, 0.132, 21.924], [3.096, 5.115, 19.818], [10.311, 7.982, 15.036], [10.134, 6.335, 18.085], [8.32, 8.991, 19.336], [10.109, 5.521, 16.127], [1.269, 2.721, 23.029], [1.993, 7.299, 13.28], [3.02, 5.383, 21.929], [10.014, 9.262, 23.397], [10.005, 7.835, 19.555], [0.169, 2.365, 16.527], [4.489, 5.963, 9.72], [4.973, 0.091, 14.758], [6.494, 6.435, 17.36], [4.795, 5.238, 13.653], [8.838, 7.956, 17.279], [8.74, 2.787, 14.84], [0.082, 1.474, 14.49], [9.692, 10.318, 15.956], [2.622, 5.888, 15.83], [1.26, 7.662, 17.698], [8.889, 1.871, 12.576], [9.928, 2.152, 10.947], [7.56, 8.623, 12.506], [1.815, 8.302, 10.771], [6.341, 4.614, 15.583], [4.036, 3.907, 15.698], [4.027, 6.99, 13.149], [9.094, 3.813, 16.387]]}, "run_times": ["melt and quench of 2 cells with the learned potential PET-MAD, 64 runs (162 atoms): 2,331 to 4,431 s each on 4 vCPUs (AMD EPYC, Intel Xeon).", "r²SCAN relaxation, 128 runs (162 atoms): 132 to 919 s each on 16 vCPUs (AMD EPYC, Intel Xeon).", "HSE06 single point, 4 runs (162 atoms): 407 to 680 s each on 16 vCPUs (AMD EPYC, Intel Xeon)."]}